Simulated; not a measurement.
{"formula": "Ba3HfNb4O15", "space_group": "P4bm", "property": "Bader charges", "method": {"name": "r²SCAN, with Bader's analysis of the density", "program": "our DFT code", "known_error": "In our tests on over 100 crystals, our DFT code's and VASP's mean charges of an element differed by 0.01 e in the median, and by about 0.3 e at most, in perchlorates, where our DFT code's match a calculation with all the electrons."}, "notes": ["Sites are numbered by element in the order of the structure's list, and are given only where an element's atoms differ by 0.05 e or more.", "A Bader charge is not an oxidation state: in a salt it's usually smaller, and in an alloy it also counts how the atoms share the space.", "Our own script averages the atoms' charges, and gives any maximum of the density on a bond between two like atoms of a non-metal or metalloid to those atoms.", "The values leave out spin–orbit coupling.", "The remaining notes are on the crystal's structure and ground state.", "The gap in r²SCAN is typically 20 to 30% too narrow, by our tests."], "values": {"mean_charges_e": {"Ba": 1.64, "Hf": 2.73, "Nb": 2.87, "O": -1.27}, "charges_of_unlike_sites_e": {"Ba1": 1.58, "Ba2": 1.66, "O1": -1.36, "O2": -1.28, "O3": -1.28, "O4": -1.29, "O5": -1.22}, "mean_basin_volumes_Å3": {"Ba": 22.7, "Hf": 9.8, "Nb": 9.1, "O": 14.1}}, "structure": {"cell": {"a": 12.655, "c": 4.063}, "sites": [["Ba", "2a", 0, 0, 0], ["Ba", "4c", 0.168, 0.668, -0.0065], ["Hf", "2b", 0.5, 0, 0.4795], ["Nb", "8d", 0.0757, 0.2137, 0.5189], ["O", "2b", 0.5, 0, 0.9784], ["O", "4c", 0.2818, 0.7818, 0.4785], ["O", "8d", 0.0099, 0.6637, 0.4767], ["O", "8d", 0.0672, 0.8621, 0.479], ["O", "8d", 0.0804, 0.2058, 0.9762]], "relaxed_in": "r²SCAN", "starting_structure": "a calculated one from the Materials Project"}, "ground_state": {"method": "r²SCAN", "program": "our DFT code", "energy_above_hull_meV_per_atom": 25, "magnetic_order": "none"}, "run_times": {"this_property": ["Our DFT code, r²SCAN single point with Bader charges (46 atoms, 81 k-points): 39 s on 16 vCPUs (AMD EPYC)."]}}